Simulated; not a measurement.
{"material": "amorphous Ti₄₄Si₂₉Ta₂₇ oxide", "family": "optical oxide films and glasses", "design": {"base": "Ti", "second": "Si", "second_percent": 29, "third": "Ta", "third_percent": 27, "fourth": null, "fourth_percent": 0}, "nominal_atomic_percent": {"O": 68.1, "Si": 9.25, "Ta": 8.61, "Ti": 14.04}, "method": "The learned potential PET-MAD-S 1.6 cooled 6 melts of about 100 atoms (starting temperature 4000 to 4500 K) at 88 to 99 K/ps, with its pressure corrected to DFT's, to 45% of their starting temperature, and then to 300 K in a few ps. r²SCAN+rVV10 then relaxed each glass's atoms and volume at 0 K. Springs kept the hot anions from pairing. So fast a quench leaves more disorder than a real glass has, and the composition may really crystallise or unmix. VASP then calculated the cells in r²SCAN+rVV10 at one k-point, without spin. A cell counts as relaxed if no force is over 0.15 eV/Å. A learned potential proposes how the ions follow a strain or a field, and directions in which it slides are pinned. That can leave one cell's modulus a fifth too high. The moduli are Voigt's averages, an upper bound. Neighbours are counted within 1.32 times the cation's usual distance to its three nearest anions, and their means are over the cations. The mean bond length averages each kind of bond's median. The formation energy is from the elements' crystals and molecules, whose runs had their own cutoff and k-meshes, with no correction. The electrons' responses are plain r²SCAN's. The spectrum is of independent electrons on a finer mesh, with the empty bands raised by HSE06's shift. Tauc's line is fitted where α is 30,000 to 200,000 per cm, and no gap is given where it ends well below the cells' lowest transitions. The index is at 633 nm, from ε∞ in a finite field, with that spectrum's dispersion.", "check_against_measurements": {"summary": "Against measurements on dense films and bulk glasses of oxides and oxynitrides, this method's mean error, and its root-mean-square error in a change, were: density 1% low and 5% (45 cases); Young's modulus 18% low and 21% (29 cases); index 1% high and 3% (34 cases); dielectric constant κ 3% low and 37% (76 cases); Tauc gap 13% low and 23% (31 cases, and 1 with no value). Over amorphous materials of all sorts, they were 1% high and 2% for 50 bond lengths, and 1% high and 13% for 53 coordination numbers. No formation energy or thermal conductivity was compared.", "properties": {"density": {"bar": "met", "least_change_taken_as_resolved": "12%"}, "Young's modulus": {"bar": "missed, with an error in a change of 21% (23% among films), against a bar of 11% and 64% for predicting no change", "least_change_taken_as_resolved": "26%"}, "refractive index": {"bar": "missed, with an error in a change of 4.1% among films, against a bar of 3.5% and 19% for predicting no change", "least_change_taken_as_resolved": "7%"}, "dielectric constant κ": {"bar": "missed, with an error in a change of 37% (45% among films), against a bar of 15% and 90% for predicting no change", "least_change_taken_as_resolved": "57%"}, "Tauc gap": {"bar": "missed, with an error in a change of 23%, against a bar of 9% and 39% for predicting no change", "least_change_taken_as_resolved": "26%"}, "mean bond length": {"bar": "missed, with an error in a change of 2.7% among films, against a bar of 2% and 22% for predicting no change", "least_change_taken_as_resolved": "4%"}, "mean coordination number": {"bar": "missed, with an error in a change of 13% (15% among films), against a bar of 10% and 69% for predicting no change", "least_change_taken_as_resolved": "17%"}}}, "density_g_per_cm3": {"mean": 4.541, "standard_error": 0.087, "cells": 6}, "youngs_modulus_gpa": {"mean": 88.909, "standard_error": 2.208, "cells": 5}, "refractive_index": {"mean": 2.021, "standard_error": 0.013, "cells": 4}, "static_dielectric_constant": {"mean": 14.913, "standard_error": 0.913, "cells": 4}, "tauc_gap_ev": {"mean": 4.399, "standard_error": 0.043, "cells": 4}, "mean_coordination": {"mean": 4.984, "standard_error": 0.039, "cells": 6}, "mean_bond_length_angstrom": {"mean": 1.845, "standard_error": 0.004, "cells": 6}, "formation_energy_ev_per_atom": {"mean": -3.102, "standard_error": 0.003, "cells": 6}, "reuss_lower_bound_on_youngs_modulus_gpa": 78.015, "neighbours": {"O": {"Si": {"number": 0.542, "median_distance_angstrom": 1.623}, "Ta": {"number": 0.735, "median_distance_angstrom": 1.958}, "Ti": {"number": 1.056, "median_distance_angstrom": 1.88}}, "Si": {"O": {"number": 4.018, "median_distance_angstrom": 1.623}}, "Ta": {"O": {"number": 5.769, "median_distance_angstrom": 1.958}}, "Ti": {"O": {"number": 5.131, "median_distance_angstrom": 1.88}}}, "spectrum": {"note": "Near and below the gap it includes the defect states that so fast a quench leaves.", "photon_energy_ev": [3.4, 3.9, 4.4, 4.9, 5.4, 5.9, 6.4, 6.9, 7.4], "epsilon_2": [0.0, 0.0, 0.034, 0.695, 2.543, 3.697, 4.108, 4.223, 4.176]}, "notes_on_the_results": {"remarks": ["Cell 3 gave no elastic constants. They came out unstable, which this method's noise can cause.", "HSE06's highest filled and lowest empty levels at Γ, which may be a defect's, lie 4.32, 4.11, 4.65, 4.28 eV apart in the cells. It puts the six levels on each side of the gap 1.22 eV further apart, on average, than r²SCAN does.", "Tauc's line is fitted to the cells' mean r²SCAN spectrum of independent electrons, raised by that much, where α is 30,000 to 200,000 cm⁻¹. α first reaches 10,000 cm⁻¹ at 4.55 eV and 100,000 cm⁻¹ at 5.05 eV.", "The cells' own indices are 2.029, 2.020, 2.048, 1.986, and those cells' mean density is 4.548 g/cm³."]}, "run_times": ["melt and quench on the learned potential PET-MAD-S 1.6 (with VASP's single points, to correct its pressure), 6 runs (97 to 104 atoms): 5,312 to 11,431 s each on 4 vCPUs (AMD EPYC).", "r²SCAN+rVV10 relaxation in VASP, 6 runs (97 to 104 atoms): 574 to 7,866 s each on 16 vCPUs (AMD EPYC, Intel Xeon).", "r²SCAN response to a field in VASP, 4 runs (97 to 104 atoms): 1,781 to 2,613 s each on 16 vCPUs (AMD EPYC).", "r²SCAN+rVV10 force constants in VASP, 4 runs (97 to 104 atoms): 523 to 1,175 s each on 16 vCPUs (AMD EPYC, Intel Xeon).", "r²SCAN+rVV10 elastic constants in VASP, 5 runs (97 to 104 atoms): 698 to 1,655 s each on 16 vCPUs (AMD EPYC, Intel Xeon).", "HSE06 levels in VASP, 4 runs (97 to 104 atoms): 246 to 472 s each on 16 vCPUs (AMD EPYC).", "r²SCAN optical spectrum in VASP, 4 runs (97 to 104 atoms): 477 to 809 s each on 16 vCPUs (AMD EPYC, Intel Xeon).", "r²SCAN+rVV10 elastic constants in VASP, with no result: 1,464 s on 16 vCPUs (AMD EPYC)."]}